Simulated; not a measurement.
{"formula": "Ba2Fe3F10", "space_group": "P2_1/c", "property": "band gap", "method": {"name": "HSE06, without phonons or spin–orbit coupling", "program": "dft", "known_error": "In our tests on 44 magnetic insulators of 3d metals, HSE06 missed the measured gap, mostly an edge of absorption, by 0.7 eV on average, and was usually too wide."}, "notes": ["Whether the gap is direct is judged in the zone of the magnetic cell, which is twice as large as the crystal's primitive cell and folds its bands.", "Excitations within a partly filled d shell can absorb light far below this gap.", "The remaining notes are on the crystal's structure and ground state.", "r²SCAN+U can choose the wrong magnetic order, or give one to a crystal that really has none."], "values": {"band_gap_eV": 3.69, "gap_type": "direct", "least_direct_gap_eV": 3.69, "sizes_of_the_largest_moments_within_atomic_spheres_μB": {"Fe": 3.46}}, "structure": {"cell": {"a": 7.893, "b": 6.265, "c": 18.545, "beta": 111.46}, "sites": [["Ba", "4e", 0.188, 0.0022, 0.284], ["Ba", "4e", 0.2165, 0.0172, 0.613], ["Fe", "4e", 0.0413, 0.007, 0.9226], ["Fe", "4e", 0.482, 0.0074, 0.822], ["Fe", "4e", 0.4925, 0.7426, 0.9988], ["F", "4e", 0.0068, 0.752, 0.6587], ["F", "4e", 0.0159, 0.7212, 0.507], ["F", "4e", 0.0459, 0.7242, 0.3508], ["F", "4e", 0.2246, 0.072, 0.7629], ["F", "4e", 0.2498, 0.0502, 0.1389], ["F", "4e", 0.3058, 0.0078, 0.482], ["F", "4e", 0.318, 0.0079, 0.9779], ["F", "4e", 0.4456, 0.7439, 0.2405], ["F", "4e", 0.4665, 0.737, 0.8865], ["F", "4e", 0.4876, 0.2227, 0.3898]], "relaxed_in": "r²SCAN+U (U = 2.5 eV on Fe)", "starting_structure": "a calculated one from the Materials Project"}, "ground_state": {"method": "r²SCAN+U", "program": "dft", "energy_above_hull_meV_per_atom": 0, "band_gap_eV": 3.05, "magnetic_order": "antiferromagnetic"}, "run_times": {"this_property": ["HSE06 single point with band energies (120 atoms, 4 k-points, bands at 1 k-point, spin-polarised): 5.8 min on 32 vCPUs (Intel Xeon)."]}}